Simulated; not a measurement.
{"formula": "CaYMgGa", "space_group": "F-43m", "property": "relaxed structure and formation energy", "method": {"name": "r²SCAN", "program": "dft", "known_error": "On alloys and other crystals with few anions or none in our tests, it missed measured formation enthalpies by 0.05 eV per atom and volumes by 1.5% on average. Its competing phases and elements may have used any of our builds. Put on one zero, their energies agreed within 0.13 meV per atom in nine of ten, but about one magnetic run in fifty ended in another state."}, "notes": ["A learned potential took the relaxation's first steps, and DFT finished it. No distortion of lower symmetry was looked for, except any that an order of spins or orbitals brings, so the crystal may be unstable against one.", "The hull is built from a list of measured and predicted phases of these elements, in the same method. Most of those were relaxed by a learned potential and then loosely by DFT, which in a few left the potential's cell as it was.", "In our tests the cohesive energies of 22 transition metals missed by 0.4 eV per atom on average, and a compound carries its elements' errors in proportion.", "The states at the Fermi level are averaged over about 0.1 eV.", "Our list of phases has no other structure of this formula, so none was compared."], "values": {"formation_energy_eV_per_atom": -0.321, "energy_above_hull_meV_per_atom": 114, "cohesive_energy_eV_per_atom": 3.01, "band_gap_eV": 0.0, "states_at_fermi_level_per_eV_per_atom": 0.4, "unenhanced_sommerfeld_coefficient_mJ_per_K2_per_mol_of_atoms": 0.95, "density_g_per_cm3": 3.64, "volume_Å3_per_atom": 25.43, "magnetic_order": "none", "dimensions_of_bonding": 3, "is_polar": false, "nearest_neighbours_Å": {"Ca–Ga": 3.21, "Ca–Mg": 3.21, "Y–Mg": 3.21}, "neighbours": {"Ca": "4 Mg at 3.21 Å, 4 Ga at 3.21 Å and 6 Y at 3.71 Å", "Y": "4 Mg at 3.21 Å, 4 Ga at 3.21 Å and 6 Ca at 3.71 Å", "Mg": "4 Y at 3.21 Å and 4 Ca at 3.21 Å", "Ga": "4 Ca at 3.21 Å and 4 Y at 3.21 Å"}, "shortest_distances_of_other_pairs_Å": {"Mg–Ga": 3.71}, "lowest_mixture_of_other_formulas": [{"formula": "YMgGa", "space_group": "P-62m", "share_of_atoms": 0.75, "formation_energy_eV_per_atom": -0.58, "structure_is_from": "the Materials Project"}, {"formula": "Ca", "share_of_atoms": 0.25}], "energy_above_that_mixture_meV_per_atom": 114}, "structure": {"cell": {"a": 7.41}, "sites": [["Ca", "4a", 0, 0, 0], ["Y", "4b", 0.5, 0.5, 0.5], ["Mg", "4c", 0.25, 0.25, 0.25], ["Ga", "4d", 0.75, 0.75, 0.75]], "relaxed_in": "r²SCAN", "before_relaxation": {"source": "a calculated one from the Alexandria database", "space_group": "F-43m", "cell": {"a": 7.428}, "sites": [["Ca", "4a", 0, 0, 0], ["Y", "4b", 0.5, 0.5, 0.5], ["Mg", "4c", 0.25, 0.25, 0.25], ["Ga", "4d", 0.75, 0.75, 0.75]]}}, "notes_on_the_results": {"notes": ["The formation energy is relative to fcc Ca, hcp Y (ferromagnetic in r²SCAN, unlike the real metal; the moments lower that metal by about 40 meV per Y atom), hcp Mg and α-Ga.", "No lower state came from starting with parallel or opposed spins."]}, "run_times": {"relaxation_and_ground_state": ["The learned potential PET-MAD, first guess at the structure, which DFT may not use (4 atoms): 10 s on 4 vCPUs (Intel Xeon).", "r²SCAN single point, 8 runs: from 4 s (4 atoms, 7×7×7 k-mesh, light settings) to 14 s (8 atoms, 256 k-points, spin-polarised, light settings) on 4 vCPUs (AMD EPYC), summing to 58 s.", "r²SCAN relaxation, 2 runs (4 atoms, 4 steps): 6 s (7×7×7 k-mesh) and 15 s (13×13×13 k-mesh) on 4 vCPUs (AMD EPYC).", "r²SCAN single point with band energies (4 atoms, 432 k-points, bands at 83 k-points): 7 s on 4 vCPUs (AMD EPYC).", "Together these used 6.4 vCPU-minutes."]}}